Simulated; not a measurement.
{"formula": "MnGa2WO8", "space_group": "Cmmm", "property": "magnetic ordering temperature, exchange couplings and magnons", "method": {"name": "r²SCAN+U (U = 1.7 eV on Mn and 3 eV on W) fit to collinear orders' energies, with a classical Monte Carlo", "program": "The DFT code and UppASD 6.0.2", "known_error": "On oxides and fluorides with a U it was mostly too low, and came within a quarter of the measured ordering temperature for 7 of 9 in our first test but only 1 of 11 in a second, where it gave 0.1 to 2 times the measured one, and it was far too high for a ferromagnetic iodide."}, "notes": ["These values belong to the calculated collinear order, which may well not be the real one, and another order would have others.", "The couplings are from the energies of collinear orders, with the relaxed crystal held. 10 runs were made, in cells of up to 24 atoms. The k-meshes have 36 to 45 points.", "They are fitted to E = −Σ J e·e over pairs of unit vectors, so a positive J favours parallel spins. There are 5 couplings, out to 8.6 Å, which take in those of longer bonds. The fit has no separate term for one bond within that reach, at 6.62 Å, so its coupling is either missing or taken in by others. They have as many terms as there are energies, so nothing tests the fit.", "The model leaves out anisotropy, which can hold a collinear order against a small gain.", "The Curie–Weiss temperature is much rougher than an ordering temperature, and can have the wrong sign where couplings compete.", "A coupling's neighbours are the number of such pairs that an atom of its first site has, on average.", "With the same couplings, quantum spins S would have mean-field and Curie–Weiss temperatures (S + 1)/S times as large as these classical ones.", "With a U the couplings and magnons may still be too strong. Classical spins order too low, which can hide that in the temperature.", "The values leave out spin–orbit coupling.", "The remaining notes are on the crystal's structure and ground state.", "In our tests on oxides, the gap in r²SCAN with a U missed measured ones by 0.5 eV on average, and was about as often too wide as too narrow.", "r²SCAN+U can choose the wrong magnetic order, or give one to a crystal that really has none."], "values": {"neel_temperature_K": null, "mean_field_temperature_K": 17, "curie_weiss_temperature_K": -18, "model_keeps_the_order": false, "magnon_bandwidth_meV": null, "mean_spins_with_what_they_induce_μB": {"Mn": 3.0}, "chief_couplings": [{"pair": "Mn–Mn", "distance_Å": 4.58, "neighbours": 4, "spins": "half opposed", "J_meV": -0.06}, {"pair": "Mn–Mn", "distance_Å": 5.85, "neighbours": 2, "spins": "opposed", "J_meV": -0.78}, {"pair": "Mn–Mn", "distance_Å": 6.32, "neighbours": 2, "spins": "opposed", "J_meV": -1.5}, {"pair": "Mn–Mn", "distance_Å": 7.43, "neighbours": 8, "spins": "half opposed", "J_meV": 0.02}, {"pair": "Mn–Mn", "distance_Å": 8.61, "neighbours": 4, "spins": "parallel", "J_meV": -0.03}]}, "structure": {"cell": {"a": 6.316, "b": 6.622, "c": 5.853}, "sites": [["Mn", "2a", 0, 0, 0], ["Ga", "4l", 0, 0.5, 0.242], ["W", "2d", 0, 0, 0.5], ["O", "4g", 0.297, 0, 0], ["O", "4h", 0.3037, 0, 0.5], ["O", "8n", 0, 0.1884, 0.2526]], "relaxed_in": "r²SCAN+U (U = 1.7 eV on Mn and 3 eV on W)", "starting_structure": "a calculated one from the Alexandria database"}, "ground_state": {"method": "r²SCAN+U", "program": "dft", "energy_above_hull_meV_per_atom": 41, "magnetic_order": "antiferromagnetic"}, "notes_on_the_results": {"notes": ["All of one atom's couplings add up to: Mn +4.41 meV. In such a sum each counts as positive where it favours this order. In the model, parallel spins lie 4.6 meV per spin above this order, with the structure held.", "Cooling periodic samples in UppASD finds nothing that counts as another order, but minimising the model's energy in our own scripts finds a coplanar state, such as a spiral, under 0.01 meV per spin below this order. That gain is 0.2% of that state's energy. In that state the Mn–Mn pairs at 4.58 Å that are parallel in this order have a mean cosine of −0.04, and the Mn–Mn pairs at 4.58 Å that are opposed in this order have a mean cosine of −0.04.", "In a classical Monte Carlo (UppASD) a sample that wasn't shaped for the lower state orders at 4.6 K, against 17 K in mean field. Since that state isn't the collinear order that was calculated, only the mean-field figure, which is nearly the same for both, is given as a value. In one direction the order has next to no stiffness, so the Monte Carlo's figure depends much on the shape of the sample that was simulated, and isn't given as a value."]}, "run_times": {"this_property": ["r²SCAN+U single point, 2 runs (24 atoms, 45 k-points, spin-polarised): 9 to 11 s each on 16 vCPUs (AMD EPYC).", "r²SCAN+U single point, 8 runs (24 atoms, 36 k-points, spin-polarised): 16 to 27 s each on 4 vCPUs (AMD EPYC), summing to 2.8 min.", "UppASD, classical Heisenberg Monte Carlo temperature scan with the model's ground state and spin waves (2 spins and 20 couplings per cell, supercells of some thousands of spins): 59 s on 16 vCPUs (AMD EPYC).", "Together these used 32 vCPU-minutes."]}}